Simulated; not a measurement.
{"formula": "HfV4Mo5", "space_group": "P4/mmm", "property": "orbital make-up of the electronic states", "method": {"name": "r²SCAN, with Löwdin's projections of the states", "program": "our DFT code", "known_error": "In our tests on 61 crystals, our DFT code and VASP agreed within 0.05 eV on a centre and 1 point on a share nine times in ten, but another choice of orbitals often changes a share by 10 to 60% of itself, and typically moves a centre by 0.1 eV, or by 0.3 for an early metal's d and 0.7 for a metal's p."}, "notes": ["Our DFT code projects the states on free atoms' orbitals, made orthogonal by Löwdin's method, and our own script averages over energy, so counts and shares are approximate.", "A shell's centre is the mean energy of the middle 80% of its filled states, over all its element's atoms, and its marks are the means around their 10% and 90% points. Its count includes its share of the bonds, so a formally empty shell has one too.", "Energies are from the Fermi level, and states are counted down to −17 eV. A shell may have gaps between its marks, so its centre is a mean and needn't be a level. Weight in a distant band can pull a mark far out, and the centre too.", "Densities of states are of both spins, and are converged to about 5%, except beside narrow peaks and in dips. Those at the Fermi level are averaged over about 0.1 eV, so beside a steep edge they take in its tail.", "The rest of the states lies in shells that aren't named, such as most elements' outer s, or in no orbital, as between the atoms. Most metals' empty p shells aren't projected on, so their neighbours' counts and shares take in part of that weight.", "These states are calculated without spin–orbit coupling, which would split Hf 5d."], "values": {"filled_shells": {"Hf 5d": {"electrons_per_atom": 3.0, "centre_eV": -1.92, "lower_mark_eV": -3.8, "upper_mark_eV": -0.3}, "V 3d": {"electrons_per_atom": 3.9, "centre_eV": -1.57, "lower_mark_eV": -3.4, "upper_mark_eV": -0.3}, "Mo 4d": {"electrons_per_atom": 5.4, "centre_eV": -2.04, "lower_mark_eV": -3.7, "upper_mark_eV": -0.5}}, "states_at_the_fermi_level_per_eV_per_atom": 0.88, "mean_states_per_eV_per_atom_in_ranges_from_the_fermi_level": {"−1.5 to 0 eV": 1.39, "−0.3 to 0 eV": 1.21, "0 to 0.3 eV": 0.69, "0 to 1.5 eV": 0.58}, "shares_at_the_fermi_level_percent": {"Mo 4d": 41, "V 3d": 35, "Hf 5d": 8, "the rest": 17}, "states_at_the_fermi_level_per_eV_per_atom_of_its_element": {"Hf 5d": 0.72, "V 3d": 0.76, "Mo 4d": 0.71}}, "structure": {"cell": {"a": 3.091, "c": 15.749}, "sites": [["Hf", "1a", 0, 0, 0], ["V", "2g", 0, 0, 0.2094], ["V", "2g", 0, 0, 0.4038], ["Mo", "1d", 0.5, 0.5, 0.5], ["Mo", "2h", 0.5, 0.5, 0.1168], ["Mo", "2h", 0.5, 0.5, 0.3076]], "relaxed_in": "r²SCAN", "starting_structure": "a calculated one from the Alexandria database"}, "ground_state": {"method": "r²SCAN", "program": "our DFT code", "energy_above_hull_meV_per_atom": 75, "magnetic_order": "none"}, "notes_on_the_results": {"notes": ["Within 1.5 eV of the Fermi level the density of states, per eV and atom and averaged over about 0.1 eV, is highest (1.69) at −0.45 eV. Within 1.5 eV of the Fermi level it is lowest (0.36) at +0.65 eV."]}, "run_times": {"this_property": ["Our DFT code, r²SCAN single point with density of states (10 atoms, 363 k-points, 2,205-point k-mesh for the density of states): 23 s on 16 vCPUs (Intel Xeon)."]}}